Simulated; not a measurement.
{"material": "amorphous Hf₀.₆Sc₀.₄O₁.₈ on monolayer WSe₂", "family": "amorphous insulators on monolayer channels", "design": {"channel": "WSe2", "host": "Hf", "guest": "Sc", "share": 0.4, "nitrogen": 0}, "what": "one periodic stack of amorphous Hf₀.₆Sc₀.₄O₁.₈ and monolayer WSe₂, with two interfaces", "formula": "Hf27Sc18W12H8O85Se24", "method": "A stack is periodic, with one perfect trigonal prismatic sheet of 12 formula units between the two faces of a film of the insulator. The film was melted and quenched alone by the learned potential PET-MAD, with every mass set to 25 u, and four hydrogens on each face, which extra anions balance (two H₂O in an oxide). Restraints kept it within 21 Å, the anions apart, and each hydrogen on an anion near its face. That potential, with D3's dispersion, laid the sheet on the film and set the stack's height. Then r²SCAN+rVV10 relaxed its atoms for up to about eight steps at Γ, and r²SCAN at one other k-point lined up the sheet and the film's middle by the potentials at their atoms. The insulator's edges are medians over 6 cells of the glass alone, which PET-MAD quenched and r²SCAN relaxed. They are from PBE0 with 1/ε∞ of exact exchange, in one snapshot of PET-MAD's zero-point and 300 K vibrations. The sheet is cut from the 2H crystal, as r²SCAN+rVV10 relaxes that. Its edges are the free sheet's in HSE06, each moved as spin–orbit coupling moves r²SCAN's. The code is our DFT code, but for the crystal, the spin–orbit shifts and the glass's ε∞, which are VASP's.", "check_against_measurements": {"summary": "This method failed its check, against 20 barriers for holes by photoemission on MoS₂ and WS₂ of one or more layers. A change of insulator was 1.31 eV off (root mean square), where 0.5 was allowed and predicting no change gives 1.28. The values were 1.0 eV off, and the worst, one each of TiO₂ and ZnO, 2.5 eV. Three changes of channel on silica were 0.95 eV off, against 0.57. Six conduction edges by internal photoemission were from 0.4 eV too low to 1.4 eV too high. These figures are from before hydrogen was tethered to the anions in the melt. The channel's gap, which the barrier for electrons subtracts, is unchecked, as are the density, the permittivity and the bonds.", "properties": {}}, "caveats": ["The barriers rest on the dipoles of the film's faces, which the potential and the assumed amount of hydrogen set, and the standard errors leave that out. The potential feels no long-range field, and nothing keeps a film unpolarised. So a stack's barriers are for the film's middle, between faces whose own can differ by 2 eV. An insulator that is grown on a sheet may meet it quite differently, and its screening of the sheet's gap isn't included.", "A stack has a gap if r²SCAN gives it over 0.3 eV at its one k-point. The others are averaged in, and the mean is unsound if they are the majority.", "By our own rule, a cell is partly crystallised if its cations' strongest Bragg peak is over half a perfect crystal's. Glassy ones have 0.15 to 0.4 of it, and some lie between.", "The hybrid's gaps of these glasses can miss those of real films by about 2 eV either way. Silica's is 9.9 eV against a measured 8.9 (Afanas'ev and Stesmans, 2000).", "The quick quench leaves defects in some films, such as molecules of water, or silicon with under four anions."], "this_stack": {"electron_barrier_ev": 2.433, "hole_barrier_ev": 1.878, "r2scan_gap_at_one_k_point_ev": 2.206}, "mean_of_all_stacks": {"electron_barrier_ev": 1.854, "hole_barrier_ev": 2.458, "percent_with_a_gap": 100.0}, "partly_crystallised": false, "strongest_bragg_peak_of_the_cations": 0.304, "closest_pair_across_without_hydrogen": {"atoms": "Se–O", "angstrom": 3.06}, "hydrogens_on_no_anion": 0, "quench_ps": 14.1, "structure_from_learned_potential": {"lattice_angstrom": [[11.424, 0.0, 0.0], [-5.712, 9.894, 0.0], [0.0, 0.0, 23.787]], "sites_fractional": [["W", 0.1517, 0.6977, 0.0691], ["Se", 0.8182, 0.3648, 0.9992], ["Se", 0.8195, 0.3655, 0.1397], ["W", 0.3136, 0.0281, 0.0702], ["Se", 0.9845, 0.6978, 0.9998], ["Se", 0.9852, 0.6973, 0.1391], ["W", 0.1505, 0.1972, 0.0698], ["Se", 0.8184, 0.8646, 0.9998], ["Se", 0.8185, 0.8649, 0.14], ["W", 0.3178, 0.5308, 0.0689], ["Se", 0.9846, 0.1973, 0.9995], ["Se", 0.9842, 0.1979, 0.1397], ["W", 0.4849, 0.8648, 0.0687], ["Se", 0.1509, 0.5308, 0.9991], ["Se", 0.1515, 0.5303, 0.1384], ["W", 0.4843, 0.3698, 0.0702], ["Se", 0.1505, 0.0305, 0.9996], ["Se", 0.1499, 0.0308, 0.1404], ["W", 0.6521, 0.6985, 0.0698], ["Se", 0.3174, 0.364, 0.9993], ["Se", 0.3162, 0.365, 0.1399], ["W", 0.8184, 0.031, 0.0697], ["Se", 0.4857, 0.698, 0.9992], ["Se", 0.4844, 0.6983, 0.1385], ["W", 0.6543, 0.1992, 0.0699], ["Se", 0.3181, 0.8655, 0.9989], ["Se", 0.3186, 0.8637, 0.1399], ["W", 0.818, 0.5309, 0.0696], ["Se", 0.4839, 0.1999, 0.0039], ["Se", 0.4819, 0.1996, 0.1373], ["W", 0.9847, 0.8647, 0.07], ["Se", 0.6519, 0.5325, 0.9999], ["Se", 0.6524, 0.5327, 0.1402], ["W", 0.9842, 0.3639, 0.0692], ["Se", 0.6522, 0.0325, 0.9992], ["Se", 0.6506, 0.0304, 0.1388], ["Sc", 0.2474, 0.4933, 0.7077], ["O", 0.1749, 0.0038, 0.8428], ["O", 0.9815, 0.9088, 0.4924], ["Hf", 0.978, 0.0327, 0.5472], ["O", 0.1032, 0.2886, 0.7201], ["Sc", 0.0839, 0.8722, 0.4339], ["O", 0.413, 0.7646, 0.5532], ["O", 0.7126, 0.1334, 0.5811], ["Sc", 0.2734, 0.2417, 0.4614], ["O", 0.3888, 0.7177, 0.6949], ["Sc", 0.9876, 0.2544, 0.4373], ["O", 0.3337, 0.0036, 0.2856], ["O", 0.1866, 0.0598, 0.397], ["Hf", 0.8093, 0.4116, 0.4443], ["Hf", 0.1481, 0.6102, 0.4375], ["O", 0.4629, 0.0405, 0.7921], ["O", 0.3727, 0.4211, 0.5136], ["O", 0.3239, 0.1874, 0.6711], ["O", 0.9725, 0.5828, 0.8656], ["Sc", 0.3757, 0.073, 0.719], ["O", 0.9365, 0.6926, 0.6541], ["Hf", 0.7757, 0.7185, 0.6404], ["O", 0.8592, 0.249, 0.3149], ["Hf", 0.6782, 0.0752, 0.6644], ["O", 0.057, 0.5771, 0.7169], ["Sc", 0.7874, 0.885, 0.4407], ["Hf", 0.8479, 0.3163, 0.5586], ["Hf", 0.4617, 0.6994, 0.6232], ["Hf", 0.4913, 0.3794, 0.6845], ["O", 0.619, 0.9593, 0.7354], ["Hf", 0.5938, 0.4886, 0.5407], ["Hf", 0.5047, 0.1509, 0.4677], ["O", 0.1961, 0.5429, 0.3575], ["O", 0.2845, 0.5095, 0.6196], ["Hf", 0.0144, 0.9196, 0.7955], ["O", 0.1124, 0.6221, 0.259], ["Hf", 0.2654, 0.4181, 0.3249], ["Hf", 0.5806, 0.4796, 0.3825], ["O", 0.6018, 0.7904, 0.4833], ["O", 0.272, 0.5996, 0.7845], ["O", 0.6182, 0.8967, 0.6182], ["O", 0.6514, 0.3461, 0.5047], ["O", 0.9196, 0.9256, 0.6186], ["Sc", 0.5627, 0.7212, 0.3091], ["O", 0.2744, 0.7934, 0.836], ["Hf", 0.6291, 0.2618, 0.8102], ["O", 0.341, 0.1467, 0.5092], ["O", 0.4372, 0.2876, 0.4142], ["O", 0.507, 0.3436, 0.5996], ["Sc", 0.1919, 0.8031, 0.3036], ["Hf", 0.8829, 0.6839, 0.3344], ["O", 0.5782, 0.6197, 0.6024], ["Hf", 0.697, 0.28, 0.3159], ["Hf", 0.7136, 0.8618, 0.7772], ["Hf", 0.3647, 0.1508, 0.3407], ["Hf", 0.8543, 0.4833, 0.6948], ["O", 0.3896, 0.8131, 0.316], ["O", 0.59, 0.5561, 0.4607], ["O", 0.006, 0.7404, 0.7812], ["O", 0.8375, 0.2576, 0.4784], ["O", 0.5041, 0.1625, 0.8808], ["O", 0.6042, 0.0623, 0.3313], ["O", 0.254, 0.2266, 0.3082], ["O", 0.8101, 0.005, 0.5125], ["O", 0.4052, 0.4755, 0.7125], ["Hf", 0.0997, 0.6294, 0.803], ["Hf", 0.605, 0.9459, 0.5332], ["O", 0.4108, 0.5544, 0.2665], ["O", 0.9307, 0.0261, 0.2849], ["Sc", 0.3302, 0.982, 0.8562], ["O", 0.6446, 0.8623, 0.3739], ["Sc", 0.7723, 0.0366, 0.3217], ["O", 0.6949, 0.5212, 0.6805], ["O", 0.8179, 0.7825, 0.823], ["Hf", 0.4852, 0.9048, 0.3922], ["Hf", 0.1923, 0.381, 0.5573], ["Sc", 0.0678, 0.1022, 0.3491], ["O", 0.1565, 0.289, 0.3915], ["O", 0.7855, 0.4518, 0.7756], ["O", 0.9762, 0.4311, 0.4012], ["O", 0.4434, 0.5471, 0.3752], ["O", 0.9043, 0.0383, 0.7886], ["O", 0.2781, 0.8682, 0.7276], ["O", 0.1425, 0.6856, 0.6005], ["O", 0.0873, 0.9858, 0.7198], ["O", 0.8051, 0.2779, 0.7002], ["O", 0.656, 0.4286, 0.8629], ["O", 0.5381, 0.7814, 0.8148], ["O", 0.132, 0.1852, 0.5985], ["Sc", 0.9599, 0.6304, 0.5682], ["Sc", 0.8292, 0.6031, 0.8304], ["O", 0.7808, 0.5471, 0.4018], ["O", 0.8974, 0.0752, 0.3946], ["O", 0.092, 0.2099, 0.4962], ["O", 0.6576, 0.264, 0.3997], ["Sc", 0.1363, 0.7816, 0.6703], ["O", 0.617, 0.1783, 0.2415], ["O", 0.8487, 0.4783, 0.304], ["Hf", 0.4218, 0.8314, 0.7677], ["O", 0.1153, 0.3704, 0.2739], ["O", 0.152, 0.772, 0.4858], ["O", 0.7157, 0.773, 0.7082], ["O", 0.7608, 0.1995, 0.8123], ["O", 0.5401, 0.3253, 0.3173], ["O", 0.4623, 0.0246, 0.5396], ["Sc", 0.4359, 0.6116, 0.4636], ["O", 0.2394, 0.9415, 0.6125], ["O", 0.7847, 0.6361, 0.5577], ["O", 0.9531, 0.516, 0.5032], ["O", 0.0221, 0.7981, 0.2803], ["Hf", 0.9066, 0.2181, 0.7593], ["O", 0.1959, 0.4964, 0.4868], ["O", 0.6343, 0.8915, 0.2631], ["O", 0.3938, 0.0238, 0.4021], ["O", 0.3544, 0.733, 0.4325], ["Hf", 0.0183, 0.4499, 0.3128], ["O", 0.0105, 0.3299, 0.5837], ["O", 0.0803, 0.7196, 0.3774], ["Sc", 0.3892, 0.1301, 0.596], ["O", 0.8709, 0.0971, 0.6842], ["O", 0.5927, 0.0271, 0.4566], ["O", 0.6857, 0.6385, 0.3212], ["Sc", 0.2781, 0.836, 0.5531], ["O", 0.0173, 0.4018, 0.8068], ["O", 0.5151, 0.274, 0.7482], ["O", 0.8464, 0.4524, 0.6092], ["Sc", 0.5017, 0.9653, 0.2624], ["O", 0.5103, 0.0959, 0.6602], ["Hf", 0.0561, 0.1155, 0.6752], ["O", 0.9127, 0.8344, 0.3881], ["H", 0.3818, 0.5561, 0.2286], ["H", 0.0494, 0.6268, 0.2332], ["H", 0.9316, 0.9807, 0.2509], ["H", 0.5876, 0.2187, 0.2132], ["H", 0.9525, 0.3839, 0.8365], ["H", 0.5184, 0.209, 0.9162], ["H", 0.5937, 0.4196, 0.8919], ["H", 0.3204, 0.5885, 0.8153]]}, "structure_after_r2scan": {"lattice_angstrom": [[11.424, 0.0, 0.0], [-5.712, 9.894, 0.0], [0.0, 0.0, 23.787]], "sites_fractional": [["W", 0.0721, 0.6797, 0.0626], ["Se", 0.7395, 0.3472, 0.9934], ["Se", 0.7417, 0.3501, 0.1329], ["W", 0.2376, 0.0134, 0.0649], ["Se", 0.9057, 0.6814, 0.9926], ["Se", 0.9063, 0.6799, 0.1336], ["W", 0.0725, 0.1806, 0.0647], ["Se", 0.7396, 0.8477, 0.9934], ["Se", 0.74, 0.8468, 0.1346], ["W", 0.2385, 0.5136, 0.0637], ["Se", 0.9061, 0.1791, 0.9937], ["Se", 0.9056, 0.1812, 0.1346], ["W", 0.4049, 0.8465, 0.0633], ["Se", 0.0731, 0.5133, 0.9924], ["Se", 0.0714, 0.513, 0.1332], ["W", 0.4054, 0.3491, 0.065], ["Se", 0.0725, 0.0145, 0.994], ["Se", 0.0713, 0.0133, 0.1351], ["W", 0.5733, 0.6816, 0.0639], ["Se", 0.2387, 0.3469, 0.9941], ["Se", 0.2385, 0.3481, 0.1351], ["W", 0.7396, 0.013, 0.0644], ["Se", 0.4058, 0.6803, 0.9933], ["Se", 0.4056, 0.6809, 0.1337], ["W", 0.5725, 0.1811, 0.0644], ["Se", 0.2397, 0.8494, 0.993], ["Se", 0.2378, 0.8455, 0.1338], ["W", 0.7397, 0.5149, 0.063], ["Se", 0.4032, 0.1816, 0.9959], ["Se", 0.4053, 0.1813, 0.1349], ["W", 0.9058, 0.8473, 0.0638], ["Se", 0.5713, 0.514, 0.9938], ["Se", 0.5745, 0.5156, 0.1344], ["W", 0.9065, 0.347, 0.0631], ["Se", 0.5733, 0.0141, 0.994], ["Se", 0.5706, 0.0118, 0.1336], ["Sc", 0.2657, 0.4969, 0.7092], ["O", 0.1946, 0.004, 0.8477], ["O", 0.0457, 0.9194, 0.5073], ["Hf", 0.0027, 0.0337, 0.5504], ["O", 0.1231, 0.294, 0.7212], ["Sc", 0.1119, 0.8779, 0.4387], ["O", 0.4359, 0.7649, 0.554], ["O", 0.7358, 0.1334, 0.5819], ["Sc", 0.2949, 0.2434, 0.4648], ["O", 0.4082, 0.7256, 0.6953], ["Sc", 0.0105, 0.26, 0.4405], ["O", 0.3512, 0.008, 0.2881], ["O", 0.2071, 0.0642, 0.3992], ["Hf", 0.8314, 0.4156, 0.4434], ["Hf", 0.1675, 0.6117, 0.4384], ["O", 0.4845, 0.0477, 0.7929], ["O", 0.3911, 0.4215, 0.517], ["O", 0.3495, 0.195, 0.67], ["O", 0.9967, 0.5921, 0.8665], ["Sc", 0.3896, 0.0753, 0.7201], ["O", 0.9616, 0.7, 0.6549], ["Hf", 0.7973, 0.721, 0.6426], ["O", 0.8732, 0.2547, 0.3081], ["Hf", 0.6992, 0.0767, 0.6655], ["O", 0.0811, 0.5823, 0.7173], ["Sc", 0.7975, 0.8915, 0.4366], ["Hf", 0.8609, 0.3187, 0.5589], ["Hf", 0.4816, 0.7005, 0.6253], ["Hf", 0.514, 0.3852, 0.6857], ["O", 0.6411, 0.9629, 0.7369], ["Hf", 0.6149, 0.4918, 0.5427], ["Hf", 0.5292, 0.1551, 0.4687], ["O", 0.2139, 0.5472, 0.3572], ["O", 0.3016, 0.5136, 0.6213], ["Hf", 0.038, 0.9254, 0.7982], ["O", 0.1287, 0.6299, 0.2598], ["Hf", 0.2833, 0.4224, 0.3268], ["Hf", 0.5983, 0.485, 0.3843], ["O", 0.6169, 0.7935, 0.4801], ["O", 0.2952, 0.607, 0.7854], ["O", 0.64, 0.8971, 0.619], ["O", 0.6777, 0.3497, 0.5059], ["O", 0.9431, 0.9328, 0.6236], ["Sc", 0.58, 0.7291, 0.3077], ["O", 0.3003, 0.7999, 0.8399], ["Hf", 0.65, 0.2656, 0.8105], ["O", 0.3696, 0.1532, 0.5116], ["O", 0.4578, 0.2908, 0.4161], ["O", 0.538, 0.3475, 0.6014], ["Sc", 0.2102, 0.8083, 0.3069], ["Hf", 0.9012, 0.6912, 0.3393], ["O", 0.5967, 0.6187, 0.6048], ["Hf", 0.7129, 0.2871, 0.3148], ["Hf", 0.7362, 0.8661, 0.7792], ["Hf", 0.3832, 0.1567, 0.3432], ["Hf", 0.8776, 0.4879, 0.6956], ["O", 0.4098, 0.8182, 0.3167], ["O", 0.6052, 0.5568, 0.4626], ["O", 0.0256, 0.7449, 0.7813], ["O", 0.8567, 0.2612, 0.4791], ["O", 0.5322, 0.1669, 0.8835], ["O", 0.6229, 0.07, 0.3312], ["O", 0.271, 0.2292, 0.3105], ["O", 0.8331, 0.997, 0.5121], ["O", 0.4267, 0.4822, 0.7123], ["Hf", 0.1249, 0.6403, 0.8043], ["Hf", 0.6273, 0.9463, 0.5342], ["O", 0.427, 0.5602, 0.2667], ["O", 0.9485, 0.0223, 0.2881], ["Sc", 0.3542, 0.9877, 0.8581], ["O", 0.6646, 0.8712, 0.3717], ["Sc", 0.7929, 0.0467, 0.3191], ["O", 0.7193, 0.5273, 0.6822], ["O", 0.8399, 0.7878, 0.8248], ["Hf", 0.5043, 0.9083, 0.3933], ["Hf", 0.21, 0.3825, 0.5598], ["Sc", 0.0876, 0.1063, 0.3521], ["O", 0.1777, 0.2942, 0.3938], ["O", 0.8082, 0.4552, 0.7762], ["O", 0.9943, 0.4292, 0.4005], ["O", 0.4607, 0.551, 0.3765], ["O", 0.9286, 0.0435, 0.7894], ["O", 0.2942, 0.8692, 0.7328], ["O", 0.1631, 0.6868, 0.6001], ["O", 0.1218, 0.0012, 0.7248], ["O", 0.8253, 0.2819, 0.7006], ["O", 0.6765, 0.4332, 0.8629], ["O", 0.5605, 0.7871, 0.8167], ["O", 0.1497, 0.1915, 0.6018], ["Sc", 0.9818, 0.6379, 0.5679], ["Sc", 0.8506, 0.6078, 0.8306], ["O", 0.797, 0.5508, 0.4041], ["O", 0.9152, 0.085, 0.3942], ["O", 0.1123, 0.2096, 0.4984], ["O", 0.6773, 0.2688, 0.3989], ["Sc", 0.1606, 0.779, 0.6719], ["O", 0.6179, 0.187, 0.2403], ["O", 0.8666, 0.4869, 0.3066], ["Hf", 0.446, 0.8383, 0.769], ["O", 0.1341, 0.3743, 0.2749], ["O", 0.1833, 0.7753, 0.486], ["O", 0.7354, 0.7756, 0.71], ["O", 0.7833, 0.2053, 0.8137], ["O", 0.557, 0.3328, 0.3185], ["O", 0.487, 0.0261, 0.5405], ["Sc", 0.4505, 0.6115, 0.4649], ["O", 0.2701, 0.9445, 0.6173], ["O", 0.805, 0.6419, 0.5595], ["O", 0.9747, 0.5255, 0.5012], ["O", 0.0408, 0.8077, 0.2854], ["Hf", 0.9283, 0.2243, 0.7604], ["O", 0.2137, 0.4949, 0.4867], ["O", 0.6512, 0.9008, 0.2616], ["O", 0.4135, 0.0264, 0.404], ["O", 0.3738, 0.7341, 0.4319], ["Hf", 0.0365, 0.4547, 0.3122], ["O", 0.0271, 0.3356, 0.581], ["O", 0.0977, 0.7215, 0.3799], ["Sc", 0.4176, 0.1339, 0.5981], ["O", 0.8903, 0.101, 0.6867], ["O", 0.616, 0.0302, 0.4571], ["O", 0.7061, 0.6499, 0.3244], ["Sc", 0.3025, 0.8389, 0.555], ["O", 0.0396, 0.4108, 0.8067], ["O", 0.5333, 0.2791, 0.7495], ["O", 0.8698, 0.46, 0.6096], ["Sc", 0.518, 0.9745, 0.2637], ["O", 0.5321, 0.0976, 0.6632], ["Hf", 0.0742, 0.117, 0.6781], ["O", 0.9322, 0.8392, 0.3973], ["H", 0.3858, 0.5652, 0.2321], ["H", 0.0596, 0.6367, 0.2389], ["H", 0.9578, 0.9702, 0.2585], ["H", 0.5638, 0.2192, 0.2221], ["H", 0.9737, 0.3931, 0.836], ["H", 0.5589, 0.2183, 0.9177], ["H", 0.6077, 0.4234, 0.8888], ["H", 0.3441, 0.5955, 0.816]]}, "definitions": "The barrier for holes is the channel's valence edge less the insulator's, and that for electrons is the insulator's conduction edge less the channel's. By our own rule, the glass's valence edge passes over one filled level for every 20 anions, which in oxides usually puts it 0.2 to 0.7 eV under the highest, and with nitrogen can put it further. Its conduction edge passes over up to as many empty levels that are spread over fewer than ten atoms.", "run_times": ["r²SCAN and HSE06 on the channel in our DFT code, 2 runs (3 to 12 atoms): 24 to 45 s each on 16 vCPUs (AMD EPYC, Intel Xeon).", "melt, quench and vibrations of the glass with PET-MAD, 6 runs (98 atoms): 1,134 to 1,281 s each on 4 vCPUs (Intel Xeon).", "r²SCAN relaxation of the glass in our DFT code, 6 runs (98 atoms): 154 to 332 s each on 16 vCPUs (AMD EPYC, Intel Xeon).", "levels of the glass in our DFT code, once with HSE06 and twice with dielectric-dependent PBE0, 6 runs (98 atoms): 350 to 711 s each on 16 vCPUs (AMD EPYC, Intel Xeon).", "melt and quench of the film with PET-MAD, 16 runs (138 atoms): 1,735 to 2,803 s each on 4 vCPUs (AMD EPYC).", "relaxation of the sheet on the film with PET-MAD and D3, 16 runs (174 atoms): 469 to 743 s each on 4 vCPUs (AMD EPYC).", "r²SCAN+rVV10 relaxation of the stack in our DFT code, 16 runs (174 atoms): 105 to 289 s each on 16 vCPUs (AMD EPYC, Intel Xeon)."]}